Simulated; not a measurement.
{"formula": "TiS", "space_group": "P-6m2", "property": "relaxed structure and formation energy", "method": {"name": "r²SCAN", "program": "our DFT code", "known_error": "On compounds other than oxides and halides in our tests, it missed measured formation enthalpies by 0.06 eV per atom and volumes by 1.6% on average. Its competing phases and elements may have used any of our builds. Put on one zero, their energies agreed within 0.13 meV per atom in nine of ten, but about one magnetic run in fifty ended in another state."}, "notes": ["A learned potential took the relaxation's first steps, and DFT finished it. No distortion of lower symmetry was looked for, except any that an order of spins or orbitals brings, so the crystal may be unstable against one.", "The hull is built from a list of measured and predicted phases of these elements, in the same method. Most of those were relaxed by a learned potential and then loosely by DFT, which in a few left the potential's cell as it was.", "In our tests the cohesive energies of 22 transition metals missed by 0.4 eV per atom on average, and a compound carries its elements' errors in proportion.", "The states at the Fermi level are averaged over about 0.1 eV.", "The formation energy is relative to ω-Ti (lower in r²SCAN than its usual form) and orthorhombic S₈."], "structure": {"cell": {"a": 3.266, "c": 3.212}, "sites": [["Ti", "1a", 0, 0, 0], ["S", "1d", "1/3", "2/3", 0.5]], "relaxed_in": "r²SCAN", "before_relaxation": {"source": "a calculated one from the Materials Project", "space_group": "P-6m2", "cell": {"a": 3.267, "c": 3.217}, "sites": [["Ti", "1a", 0, 0, 0], ["S", "1d", "1/3", "2/3", 0.5]]}}, "values": {"formation_energy_eV_per_atom": -1.651, "energy_above_hull_meV_per_atom": 0, "cohesive_energy_eV_per_atom": 5.47, "band_gap_eV": 0.0, "states_at_fermi_level_per_eV_per_atom": 0.15, "unenhanced_sommerfeld_coefficient_mJ_per_K2_per_mol_of_atoms": 0.34, "density_g_per_cm3": 4.47, "volume_Å3_per_atom": 14.83, "magnetic_order": "none", "dimensions_of_bonding": 3, "is_polar": false, "nearest_neighbours_Å": {"Ti–S": 2.48}, "neighbours": {"Ti": "6 S at 2.48 Å and 8 Ti (2 at 3.21 and 6 at 3.27 Å) [TiS₆ trigonal prism]", "S": "6 Ti at 2.48 Å"}, "lowest_mixture_of_other_formulas": [{"formula": "Ti3S4", "space_group": "P6_3/m", "share_of_atoms": 0.7, "formation_energy_eV_per_atom": -1.663, "structure_is_by_analogy": true}, {"formula": "Ti2S", "space_group": "Pnnm", "share_of_atoms": 0.3, "formation_energy_eV_per_atom": -1.209, "structure_is_from": "the Materials Project"}], "energy_above_that_mixture_meV_per_atom": -124}, "measured": ["Measured on TiS (hexagonal, P63/mmc): density 4.46 g/cm³ (theoretical density).", "Measured on TiS (P63/mmc): density 4.46 g/cm³.", "Measured on TiS (P63/mmc): density 4.57 g/cm³ (x-ray).", "Measured on TiS (P63/mmc): formation enthalpy -65 kcal/mol (298 K).", "Measured on TiS (P63/mmc): formation enthalpy -65 kcal/mol, or -1.41 eV/atom (298 K).", "Measured on TiS (P63/mmc): formation enthalpy -63.4 kcal/mol (298 K).", "Measured on TiS (R-3m): volume 14.86 Å³/atom (diffraction)."], "notes_on_the_results": {"notes": ["Through its 6 S, Ti shares faces with 2 Ti, edges with 6 Ti, and corners with 12 Ti (Ti–S–Ti 135°).", "Estimates put some other structures of this formula higher. They rest partly on a stored DFT result in VASP's r²SCAN, shifted by a fit to the scale of our DFT code's r²SCAN, and partly on structures that a learned potential relaxed, and DFT didn't. The nearest are in space groups Pnma, P6_3/mmc and R-3m, and are estimated to lie about 65, 70 and 135 meV per atom higher.", "The relaxed crystal is itself among the listed phases, one from the Materials Project, and the Materials Project or the COD lists a sample in its space group.", "No lower state came from starting with parallel spins.", "It has no gap, as the valence and conduction bands overlap, by at least 0.28 eV."]}, "run_times": {"relaxation_and_ground_state": ["Our DFT code, r²SCAN single point, 4 runs (2 atoms): from 3 s (7×7×7 k-mesh, spin-polarised) to 9 s (13×13×13 k-mesh, spin-polarised, light settings) on 4 vCPUs (AMD EPYC), summing to 26 s.", "Our DFT code, r²SCAN relaxation, 2 runs (2 atoms): 8 s (8,400 k-points, 4 steps) and 9 s (15×15×15 k-mesh, 5 steps) on 4 vCPUs (AMD EPYC).", "Our DFT code, r²SCAN single point with band energies, 4 runs (2 atoms, 12×12×12 k-mesh): from 2 s (bands at 8 k-points) to 6 s (bands at 1,654 k-points) on 4 vCPUs (AMD EPYC), summing to 14 s.", "Together these used 3.8 vCPU-minutes."]}}